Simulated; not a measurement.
{"formula": "Li2TaNbO6", "space_group": "R3", "property": "point defect", "of": {"defect": "Ta on Nb's site"}, "method": {"name": "HSE06 supercell at one k-point, with the atoms relaxed from where r²SCAN left them after a search in PBEsol, and corrected for its size, with r²SCAN's changes of energy in a larger supercell of 190 atoms", "program": "VASP 6.6.1, with our DFT code for the band gap and the permittivities, and pydefect 0.10.1 for the correction", "known_error": "This sort of defect wasn't checked systematically, but donors' levels deeper than 0.1 eV were 0.3 eV from measured ones on average, and anion vacancies' 0.5 eV; those tests had no larger supercell and no relaxation in the hybrid."}, "notes": ["Charges from +4 to −2 were calculated, in a supercell of 80 atoms whose images lie 10.3 Å apart. There, at one mean-value k-point, away from Γ, VASP relaxed 39 defect structures with PBEsol, and then, with r²SCAN, the best at each charge that the defect held. A relaxation stops, often at its first step in the second functional, once it is predicted to gain under 4 meV more in the first or 8 meV in the second, and that gain is counted. One that runs out of steps may have up to 50 meV left. The size correction (after Kumagai and Oba) uses a static permittivity of 29 to 41 by axis.", "Where Ta has a partly filled d or f shell, its levels are less sure, since its starting structures and spins are r²SCAN's, and a hybrid too can misplace such a shell.", "An electron that might trap itself beside it wasn't sought. This Ta has no valence electron left to give once the defect's charge is 0, so at +4 the further holes are on the host's atoms, some of which may have formed a new bond. Only the nearest neighbours are listed, so longer bonds may be left out.", "The remaining notes are on the crystal's structure and ground state.", "In a wide-gap oxide of Ti, V, Nb, Ta, Mo or W, the gap in r²SCAN is typically 0 to 15% below the measured edge of absorption, by our tests."], "caution": "Some of these results are doubtful; see the notes after them.", "values": {"host_band_gap_eV": 5.15, "stable_charges": [4, 0], "transition_levels": [{"charges": "+4/0", "above_valence_band_eV": 0.92, "below_conduction_band_eV": 4.23}]}, "structure": {"cell": {"a": 5.136, "c": 13.84}, "sites": [["Li", "3a", 0, 0, 0], ["Li", "3a", 0, 0, 0.4965], ["Ta", "3a", 0, 0, 0.7152], ["Nb", "3a", 0, 0, 0.2159], ["O", "9b", 0.0456, 0.3437, 0.7814], ["O", "9b", 0.0466, 0.7029, 0.2817]], "relaxed_in": "r²SCAN", "starting_structure": "an ordered model of a disordered alloy, made by putting other elements into a structure from the Materials Project or the Crystallography Open Database and relaxing it with the learned potential PET-OMat"}, "ground_state": {"method": "r²SCAN", "program": "our DFT code", "energy_above_hull_meV_per_atom": 2, "magnetic_order": "none"}, "notes_on_the_results": {"notes": ["VASP then relaxed the perfect cell and five of the defect's structures in HSE06, on the same lattice. The perfect cell's atoms moved by up to 0.02 Å, which gained 0.12 eV, and the defect's structures were given the same moves beforehand. The valence-band top is the perfect cell's highest level, moved by r²SCAN's step from its k-point to the true top. The gap of 5.15 eV is HSE06's by our DFT code on r²SCAN's structure, plus the 0.05 eV by which relaxing widened it at the cell's k-point. These values leave out spin–orbit coupling, which narrows the ground state's gap by 0.07 eV.", "With r²SCAN, VASP also relaxed the states that are stable or nearly so in a larger supercell, of 190 atoms whose images lie 13.7 Å apart, and corrected them likewise. That changed their energies by −0.11 eV at +4, +0.01 eV at +3, +0.01 eV at +2, +0.01 eV at +1 and 0.00 eV at 0. HSE06 wasn't run in that cell, and its energies at those charges are given the same changes.", "As the Fermi level rises through the gap, the defect's charge goes from +4 to 0. (+4/0) lies 0.92 eV above the valence-band top and 4.23 eV below the conduction-band bottom. It takes more than one electron at once (negative U), and there the charge +3 lies 0.18 eV higher, +2 lies 0.17 eV higher and +1 lies 0.32 eV higher. No negative state was found to be stable in the gap.", "Counting from the valence-band top, the study from r²SCAN's energies, in HSE06's gap of 5.10 eV on r²SCAN's structure, has (+4/0) at 0.82 eV.", "At a charge of 0, it has 6 O at 1.91 to 2.07 Å, where Nb had 6 O at 1.88 to 2.10 Å. At a charge of +4, it has 5 O at 1.82 to 2.14 Å, where Nb had 6 O at 1.88 to 2.10 Å (of which 1 O is now 2.63 Å away), and lies 0.4 Å off the site, and one O atom has moved 1.7 Å off its site.", "At a charge of +2 it can rearrange, but the best such structure that was found misses being stable by 0.17 eV where it comes nearest: it has 6 O at 1.86 to 2.13 Å, where Nb had 6 O at 1.88 to 2.10 Å, and lies 0.3 Å off the site, and one O atom has moved 1.0 Å off its site.", "The defect's own relaxation in HSE06 gained 0.07 eV at +4, 0.10 eV at +3, 0.04 eV at +2, 0.03 eV at +1 and 0.00 eV at 0.", "The following capture's numbers are only for information, and aren't settled, since one of its two states isn't counted as stable. At a charge of +4 the defect can capture an electron from the conduction-band bottom, which frees 4.05 eV. The atoms then rearrange, by 13.9 amu^½ Å in mass-weighted distance, and give 3.56 eV to phonons, so the emission peaks at 0.48 eV. Of that relaxation, 0.25 eV is the correction for the cell's size, mostly for the ions' polarisation beyond it. The motion and its forces are only those within the cell. An atom moves by 1.5 Å or more, so that distance is too long if a like site lies nearer. By the forces that set off that motion, the phonons' mean energy is 16 meV, and so the Huang–Rhys factor is 222. That makes the band 0.56 eV wide at half its height in the cold, and 1.03 eV at 300 K. The two states' parabolas cross 0.02 eV up, which is the classical barrier to capture without light. Any error in HSE06's gap passes into these energies. This capture is at the level (+4/+3), 1.10 eV above the valence-band top and 4.05 eV below the conduction-band bottom. That isn't among the levels above, since the state at a charge of +3 misses being stable by 0.18 eV where it comes nearest. In that state, with one unpaired electron and 89% of the atoms' spin on two O, it has 6 O at 1.83 to 2.23 Å, where Nb had 6 O at 1.88 to 2.10 Å, and lies 0.4 Å off the site, and one O atom has moved 1.3 Å off its site.", "In the study in r²SCAN, the last hole at a charge of +4 is bound hardly more deeply, if at all, than one that traps itself in the perfect crystal, which gains 0.75 eV with its self-interaction avoided. So it may belong or pass to the host, and that charge may not be stable. In such a compound of Nb and Ta, HSE06's gap may be too wide as well as too narrow, and the levels' depths err with it."]}, "run_times": {"this_property": ["Our DFT code, r²SCAN single point (10 atoms, 98 k-points): 5 s on 4 vCPUs (AMD EPYC).", "Our DFT code, HSE06 single point with band energies (10 atoms, 4×4×4 k-mesh, bands at 6 k-points): 18 s on 16 vCPUs (AMD EPYC).", "Our DFT code, r²SCAN single point with band energies (10 atoms, 6×6×6 k-mesh, bands at 4 k-points): 12 s on 4 vCPUs (Intel Xeon Platinum 8488C).", "Our DFT code, r²SCAN DFPT Γ-point phonons, permittivity and Born charges with their ground state (10 atoms, 98 k-points, further k-points of its own for the field's response): 14 s on 16 vCPUs (AMD EPYC).", "pydefect, finite-size charge corrections, 54 runs: 1 to 4 s each on 4 vCPUs, summing to 2.0 min.", "Its runs, timed or not, include those on the perfect crystal, and the semilocal search for the defect's structures."]}}